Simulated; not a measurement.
{"formula": "DyPSe3S", "space_group": "P-1", "property": "point defect", "of": {"defect": "F on S's site"}, "method": {"name": "HSE06 supercell at one k-point, with the atoms held where r²SCAN+rVV10 left them after a search in PBEsol, and corrected for its size", "program": "VASP 6.6.1, with our DFT code for the band gap and the permittivities, and pydefect 0.10.1 for the correction", "known_error": "Twenty donors' levels were 0.13 eV from measured ones on average, but the eight deeper than 0.1 eV were 0.3 off and the worst 1.2; it binds localised holes less deeply than our study in r²SCAN, by up to 2 eV in the widest gaps."}, "notes": ["Charges from +1 to −1 were calculated, in a supercell of 48 atoms whose images lie 11.0 Å apart. There, at one mean-value k-point, away from Γ, VASP relaxed twelve defect structures with PBEsol, and then, with r²SCAN+rVV10, the best at each charge that the defect held. A relaxation stops, often at its first step in the second functional, once it is predicted to gain under 4 meV more in the first or 8 meV in the second, and that gain is counted. One that runs out of steps may have up to 50 meV left. The size correction (after Kumagai and Oba) uses a static permittivity of 5.5 to 10.9 by axis.", "Only the nearest neighbours are listed, so longer bonds may be left out.", "The remaining notes are on the crystal's structure and ground state.", "Dy is calculated as trivalent, with its 4f electrons held in the core, so their moment and levels are left out. Its PAW file is pslibrary's, regenerated with an added f projector that was set by agreement with VASP.", "The gap in r²SCAN+rVV10 is typically 20 to 30% too narrow, by our tests."], "structure": {"cell": {"a": 6.641, "b": 6.8, "c": 7.163, "alpha": 84.93, "beta": 88.43, "gamma": 80.18}, "sites": [["Dy", "2i", 0.2116, 0.1968, 0.0656], ["P", "2i", 0.3076, 0.7705, 0.7989], ["Se", "2i", 0.0737, 0.0423, 0.7344], ["Se", "2i", 0.1222, 0.5321, 0.7683], ["Se", "2i", 0.4267, 0.2612, 0.3841], ["S", "2i", 0.3951, 0.7777, 0.073]], "relaxed_in": "r²SCAN+rVV10", "starting_structure": "a calculated one from the Open Quantum Materials Database"}, "values": {"host_band_gap_eV": 2.12, "stable_charges": [1, 0, -1], "transition_levels": [{"charges": "+1/0", "above_valence_band_eV": 0.8, "below_conduction_band_eV": 1.33}, {"charges": "0/-1", "above_valence_band_eV": 1.13, "below_conduction_band_eV": 0.99}]}, "ground_state": {"method": "r²SCAN+rVV10", "program": "our DFT code", "energy_above_hull_meV_per_atom": 12, "magnetic_order_without_4f_moments": "none"}, "notes_on_the_results": {"notes": ["VASP then ran HSE06 on four of the defect's structures and on the perfect cell, with the atoms held. Those are the states that were stable in r²SCAN or might become so, and the hybrid hasn't tested any other charge. The valence-band top is the perfect cell's highest level, moved by r²SCAN's step from its k-point to the true top, and the gap of 2.1 eV is HSE06's by our DFT code. The 4f electrons of Dy are held in the core, so any band edge, level or trapping that they would bring is left out.", "As the Fermi level rises through the gap, the defect's charge goes from +1 to 0, then −1. (+1/0) lies 0.80 eV above the valence-band top and 1.33 eV below the conduction-band bottom. (0/−1) lies 1.13 eV above the valence-band top and 0.99 eV below the conduction-band bottom.", "Counting from the valence-band top, the study from r²SCAN+rVV10's energies, in the same gap, has (+1/0) unsettled at 0.71 eV; (0/−1) at 1.13 eV. That study's energy at a charge of 0 isn't plain r²SCAN's, whose self-interaction tends to spread a carrier. The trapped hole's energy is taken from its orbital, as calculated in the same structure without that carrier.", "At a charge of +1, it has 2 Dy at 2.19 to 2.22 Å, where S had 1 P at 2.07 Å and 2 Dy at 2.80 to 2.90 Å (of which 1 P is now 3.02 Å away), and lies 1.0 Å off the site. At a charge of 0, with one unpaired electron and 67% of the atoms' spin on one P and two Se, it has 2 Dy at 2.19 Å, where S had 1 P at 2.07 Å and 2 Dy at 2.80 to 2.90 Å (of which 1 P is now 3.44 Å away), and lies 0.9 Å off the site, and one P atom has moved 1.2 Å away from the defect's site. At a charge of −1, it has 2 Dy at 2.19 Å, where S had 1 P at 2.07 Å and 2 Dy at 2.80 to 2.90 Å (of which 1 P is now 3.81 Å away), and lies 0.8 Å off the site, and one P atom has moved 1.5 Å away from the defect's site.", "With self-interaction taken out, the study in r²SCAN traps a hole 1.13 eV from the valence-band top, at a charge of 0. Methods can differ by half an eV or more on such a carrier, even on one structure."]}, "run_times": {"this_property": ["Our DFT code, r²SCAN single point (12 atoms, 36 k-points): 14 s on 4 vCPUs (Intel Xeon).", "Our DFT code, r²SCAN single point (12 atoms, 140 k-points): 19 s on 16 vCPUs (Intel Xeon).", "Our DFT code, r²SCAN single point with band energies, 2 runs (12 atoms, 36 k-points): 10 s (bands at 66 k-points) and 12 s (bands at 126 k-points) on 16 vCPUs (AMD EPYC).", "Our DFT code, r²SCAN single point with band energies, 2 runs (12 atoms): 24 s (36 k-points, bands at 15 k-points) and 33 s (60 k-points, bands at 4 k-points) on 4 vCPUs (Intel Xeon).", "Our DFT code, HSE06 single point with band energies (12 atoms, 36 k-points, bands at 5 k-points): 3.9 min on 16 vCPUs (AMD EPYC).", "Our DFT code, r²SCAN DFPT Γ-point phonons, permittivity and Born charges with their ground state (12 atoms, 48 k-points, 576-point k-mesh for the field's response in a reduced basis): 11 min on 16 vCPUs (AMD EPYC).", "pydefect, finite-size charge corrections, 16 runs: 2 to 6 s each on 4 vCPUs, summing to 59 s.", "Its runs, timed or not, include those on the perfect crystal, and the semilocal search for the defect's structures."]}}